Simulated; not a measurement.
{"formula": "Na2Ti2Sb2O", "space_group": "I4/mmm", "property": "sound speeds, the Debye temperature, and rough estimates of the thermal conductivity", "method": {"name": "Christoffel's equation for sound, starting from the crystal as relaxed in vdW-DF-cx", "program": "VASP 6.6.1", "in_general": "The elastic constants, from strained cells in the ground state's own method, give the speeds and the Debye temperature. Cahill's model gives the conductivity of a glass, and Slack's formula a rough one for the crystal, with no scattering calculated and the anharmonicity guessed from Poisson's ratio. In our test on 51 measured crystals, with r²SCAN's elastic constants, Slack's was typically off by a factor of 2.6, either way. The ground state's own program gives the stresses. Our own scripts fit the elastic constants to them, and apply the published formulas."}, "caution": "Some of these results are doubtful; see the notes after them.", "values": {"longitudinal_sound_speed_of_a_polycrystal_in_km/s": null, "shear_sound_speed_of_a_polycrystal_in_km/s": null, "Debye_mean_of_the_sound_speeds_in_km/s": null, "highest_sound_speed_in_any_direction_in_km/s": null, "lowest_sound_speed_in_any_direction_in_km/s": null, "acoustic_impedance_of_a_polycrystal_in_MRayl": null, "Debye_temperature_from_the_elastic_constants_in_K": null, "least_lattice_thermal_conductivity_at_300_K_by_Cahill's_model_in_W/(m_K)": null, "lattice_thermal_conductivity_at_300_K_by_Slack's_formula_in_W/(m_K)": null}, "structure": {"cell": {"a": 4.105, "c": 16.725}, "sites": [["Na", "4e", 0, 0, 0.1837], ["Ti", "4c", 0, 0.5, 0], ["Sb", "4e", 0, 0, 0.3797], ["O", "2a", 0, 0, 0]], "relaxed_in": "vdW-DF-cx", "starting_structure": "a measured one from the Crystallography Open Database"}, "notes_on_the_results": {"notes": ["Sound, from the elastic constants by VASP's vdW-DF-cx: there are no speeds to give.", "Elastic constants in GPa (atoms relaxed under strains of about 2%, x along a and y in the plane of a and b): C₁₁ = 89.0, C₁₂ = 100, C₁₃ = 31.0, C₃₃ = 60.1, C₄₄ = 25.1, C₆₆ = 29.2.", "The crystal is mechanically unstable, and has no moduli: a strain in the proportions ε₁ = 1, ε₂ = −1 lowers its energy."]}, "run_times": {"this_calculation": ["The learned potential PET-OMat, finite-difference Hessian to precondition DFT's relaxation, 4 runs (7 atoms): 9 to 11 s each on 4 vCPUs (Intel Xeon), summing to 38 s.", "VASP, vdW-DF-cx relaxation in a fixed cell for the elastic constants, 4 runs (7 atoms, 17×17×17 k-mesh): from 43 min (3 steps) to 2.1 h (4 steps) on 16 vCPUs, summing to 5.4 h.", "Together these used 86 vCPU-hours."]}}